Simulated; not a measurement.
{"formula": "Cs2Li3GaSe4", "space_group": "Ibam", "property": "spin–orbit splittings at the band edges", "method": {"name": "r²SCAN with spin–orbit coupling", "program": "dft", "known_error": "In our tests on 11 semiconductors with no atom heavier than tellurium, r²SCAN's split-off energies were typically 5% under the measured ones (in Carrier and Wei, arXiv:cond-mat/0403409), while its gaps are usually too narrow, and its spin splittings have had only one test against measurement (Sakano et al., arXiv:1205.3005)."}, "notes": ["The bands, and so the gap, were made self-consistent with spin–orbit coupling, with no atom moved.", "The crystal has an inversion, which with time reversal keeps every level twofold, so no band's spins are split.", "The remaining notes are on the crystal's structure and ground state.", "The gap in r²SCAN+rVV10 is typically 20 to 30% too narrow, by our tests."], "structure": {"cell": {"a": 6.039, "b": 12.037, "c": 14.352}, "sites": [["Cs", "8j", 0.2369, 0.1266, 0], ["Li", "4a", 0, 0, 0.25], ["Li", "8g", 0, 0.2434, 0.25], ["Ga", "4b", 0.5, 0, 0.25], ["Se", "16k", 0.2313, 0.381, 0.154]], "relaxed_in": "r²SCAN+rVV10", "starting_structure": "a guess, made by putting other elements into another crystal's structure, and relaxing or resizing it with learned potentials"}, "values": {"r²SCAN_gap_without_the_coupling_eV": 3.27, "r²SCAN_gap_with_the_coupling_eV": 3.21, "valence_top_at": "Γ", "conduction_bottom_at": "Γ", "valence_spin_splitting_meV": 0, "valence_spin_splitting_coefficient_α_eV_Å": 0, "conduction_spin_splitting_meV": 0, "conduction_spin_splitting_coefficient_α_eV_Å": 0}, "ground_state": {"method": "r²SCAN+rVV10", "program": "dft", "energy_above_hull_meV_per_atom": 0, "magnetic_order": "none"}, "notes_on_the_results": {"notes": ["Without the coupling, neither edge is a threefold level that lies clear of the other bands, so no split-off energy is given."]}, "run_times": {"this_property": ["r²SCAN single point, 2 runs (20 atoms): 18 s (24 k-points) and 35 s (81 k-points) on 4 vCPUs (Intel Xeon).", "r²SCAN single point with band energies (20 atoms, 24 k-points, bands at 59 k-points): 21 s on 16 vCPUs (Intel Xeon).", "r²SCAN single point with band energies, 2 runs (20 atoms, 24 k-points): 20 s (bands at 8 k-points) and 31 s (bands at 16 k-points) on 4 vCPUs (Intel Xeon).", "r²SCAN+SOC single point with band energies (20 atoms, 24 k-points, with a search for the band edges over many further k-points): 24 s on 16 vCPUs (Intel Xeon).", "Together these used 19 vCPU-minutes."]}}